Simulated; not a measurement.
{"formula": "RbMnO4", "space_group": "Pnma", "property": "Seebeck coefficient against doping and temperature", "of": {"carriers": "electrons"}, "method": {"name": "Boltzmann equation at a constant relaxation time, on HSE06's bands with spin–orbit coupling, as our own script fitted them to its levels and r²SCAN's", "program": "The DFT code and BoltzTraP2 26.3.1", "known_error": "In our only tests with gaps over 1 eV in r²SCAN, on three oxides and TiCoSb, whose gaps reach 2.2 eV, it fell short of all 14 measured coefficients, typically by a third. Our checks add no k-points between the lines that a note describes, so a value can occasionally be off by several times what they show, above all where many bands cross near an edge, as in a supercell."}, "notes": ["Each mass is that of one parabolic band with as many electrons and the same conductivity or Seebeck coefficient.", "The values without an axis are for grains of all orientations side by side.", "While one sign of carrier conducts, the coefficient depends on how the relaxation time changes with energy, and not on its length. The second set of values has scattering in proportion to the density of states, which in doped crystals missed measurements by more, nearly always falling short, and sometimes had the wrong sign.", "Doping only moves the Fermi level in the static crystal's bands, which is crude at 10²¹ per cm³. Phonon drag and polarons are left out, and whether the crystal can be so doped or so heated isn't calculated.", "The remaining notes are on the crystal's structure and ground state.", "The gap in r²SCAN is typically 20 to 30% too narrow, by our tests."], "caution": "Some of these results are doubtful; see the notes after them.", "values": {"net_doping_per_cm3": [1e+18, 1e+19, 1e+20, 1e+21], "seebeck_coefficient_microvolt_per_K": {"300 K": [-724, -526, -334, -168], "600 K": [-817, -618, -420, -226], "900 K": [-849, -651, -452, -254]}, "seebeck_coefficient_with_scattering_by_density_of_states_microvolt_per_K": {"300 K": [-603, -405, -211, -54], "600 K": [-731, -533, -336, -151], "900 K": [-792, -594, -396, -202]}, "seebeck_coefficient_by_axis_microvolt_per_K": {"a": {"300 K": [-732, -534, -340, -163], "600 K": [-800, -602, -404, -205], "900 K": [-827, -629, -430, -230]}, "b": {"300 K": [-690, -492, -302, -159], "600 K": [-837, -639, -442, -255], "900 K": [-878, -680, -481, -285]}, "c": {"300 K": [-750, -552, -359, -184], "600 K": [-823, -625, -427, -229], "900 K": [-848, -650, -452, -252]}}, "conductivity_over_relaxation_time_1e18_per_ohm_m_s": {"300 K": [0.005, 0.05, 0.48, 3.9], "600 K": [0.0029, 0.029, 0.29, 2.6], "900 K": [0.002, 0.02, 0.2, 1.9]}, "conductivity_over_relaxation_time_by_axis_1e18_per_ohm_m_s": {"a": {"300 K": [0.0072, 0.071, 0.7, 5.9], "600 K": [0.0039, 0.039, 0.39, 3.5], "900 K": [0.0025, 0.025, 0.25, 2.3]}, "b": {"300 K": [0.0044, 0.044, 0.41, 2.7], "600 K": [0.0024, 0.024, 0.24, 2.2], "900 K": [0.0019, 0.019, 0.19, 1.9]}, "c": {"300 K": [0.0036, 0.036, 0.35, 3.1], "600 K": [0.0023, 0.023, 0.23, 2.2], "900 K": [0.0017, 0.017, 0.17, 1.6]}}, "fermi_level_above_the_conduction_band_bottom_eV": {"300 K": [-0.15, -0.09, -0.03, 0.04], "600 K": [-0.38, -0.26, -0.14, -0.01], "900 K": [-0.62, -0.44, -0.27, -0.08]}, "conductivity_mass_in_electron_masses": {"300 K": [5.6, 5.6, 5.8, 7.2], "600 K": [9.7, 9.8, 9.8, 11], "900 K": [14, 14, 14, 15]}, "seebeck_mass_in_electron_masses": {"300 K": [6.0, 6.0, 6.2, 7.2], "600 K": [6.1, 6.1, 6.1, 6.0], "900 K": [5.2, 5.2, 5.2, 5.0]}, "highest_power_factor_over_relaxation_time_1e10_W_per_m_K2_s": {"300 K": 11, "600 K": 13, "900 K": 12}, "doping_at_that_power_factor_per_cm3": {"300 K": 1e+21, "600 K": 1e+21, "900 K": 1e+21}, "seebeck_coefficient_at_that_power_factor_microvolt_per_K": {"300 K": -168, "600 K": -226, "900 K": -254}, "gap_of_these_bands_eV": 3.35}, "structure": {"cell": {"a": 9.574, "b": 5.62, "c": 7.626}, "sites": [["Rb", "4c", 0.1904, 0.25, 0.1513], ["Mn", "4c", 0.0467, 0.25, 0.7058], ["O", "4c", 0.1427, 0.25, 0.5354], ["O", "4c", 0.3855, 0.25, 0.8469], ["O", "8d", 0.0795, 0.0185, 0.8203]], "relaxed_in": "r²SCAN", "starting_structure": "a measured one from the Crystallography Open Database"}, "ground_state": {"method": "r²SCAN", "program": "dft", "energy_above_hull_meV_per_atom": 12, "magnetic_order": "none"}, "notes_on_the_results": {"notes": ["The electrons are so heavy that they may hop rather than move in bands, which the calculation assumes.", "The bands are r²SCAN's, corrected by a fit to HSE06's own levels at 36 k-points. Near the edges the fit misses a point that is left out of it by about 2 meV, on average.", "The bands have a gap of 3.35 eV, against a gap of 2.28 eV in r²SCAN with spin–orbit coupling.", "Within 0.3 eV of their bottom, the conduction bands have minima at Γ (one valley), at the zone-boundary point k = (0, 0.5, 0.5) (one valley, 0.06 eV higher), at the zone-boundary point k = (0, 0, 0.5) (one valley, shared by 2 bands, 0.11 eV higher), at a point near k = (0, 0.18, 0) (2 valleys, 0.12 eV higher) and further off at other points. Here k is in the reciprocal axes of the conventional cell. Valleys with a barrier of under 15 meV between them count as one. Where two bands cross, the interpolation can make the crossing look like a valley.", "The sums count the calculated bands' states within 1.2 eV of the band edges, with BoltzTraP2's limit on the Fermi function's argument (fd._FD_XMAX) set to 60. For the second set, our script finds the mean squared velocity at each energy in bins of 0.005 meV, on up to eight randomly shifted k-meshes.", "BoltzTraP2 interpolated the bands from 168 k-points that symmetry leaves distinct, and misses further points near the edges by about 2 meV. The crystal's lattice planes lie up to 9.6 Å apart, so each k-point near a band edge was put on a line of 12 across the zone, at right angles to those planes. As a check, the sums were repeated with lines of half as many, and with a Fourier series that is smoother from one line to the next, each time with other random shifts. That changes the given tables of Seebeck coefficients and conductivities by 3% or less, with a coefficient's size taken as at least 86 μV/K and at most 500.", "The highest power factor is sought among the dopings of 10¹⁷ to 10²¹ per cm³ that give the coefficient the carriers' own sign, and leave the Fermi level within 0.5 eV of the gap. At 300, 600 and 900 K it is still rising at one of those limits."]}, "run_times": {"this_property": ["r²SCAN+SOC single point with band energies, 4 runs (24 atoms, 24 k-points): from 22 s (bands at 6 k-points) to 52 s (bands at 40 k-points) on 16 vCPUs, summing to 2.2 min.", "Gaussian-process model of a hybrid's correction to the bands, 3 runs: 2 s each on 4 vCPUs (AMD EPYC), summing to 6 s.", "HSE06+SOC single point with band energies, 4 runs (24 atoms, 12 k-points, light settings): from 2.0 min (bands at 6 k-points) to 3.3 min (bands at 9 k-points) on 32 vCPUs (Intel Xeon), summing to 10 min.", "r²SCAN+SOC single point with band energies, 2 runs (24 atoms, 24 k-points, bands at 62 k-points): 59 to 86 s each on 16 vCPUs (Intel Xeon).", "BoltzTraP2, band interpolation and Boltzmann transport, 3 runs (24 atoms, 20 bands): from 15 s (168 irreducible k-points) to 23 s (91 irreducible k-points) on 4 vCPUs (AMD EPYC), summing to 56 s.", "BoltzTraP2, band interpolation and search for valleys (24 atoms, 20 bands, 50 irreducible k-points): 3 s on 4 vCPUs (AMD EPYC).", "Together these used 6.8 vCPU-hours."]}}